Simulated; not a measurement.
{"subject": "Diffusion of one Cr adatom at an A step (with a square microfacet) of Co(0001)", "series": ["Adatoms at an A step (with a square microfacet) of Co(0001), in which the adatom changes", "Cr adatoms at an A step (with a square microfacet) of metals' close-packed faces, in which the substrate's metal changes"], "substrate": "The cell has Co₁₀₈ and one adatom, in 7.55 × 17.90 Å at 90°, and is 24.5 Å high. It was cut from the hcp crystal (a = 2.516 Å in RPBE, and r²SCAN+rVV10's c/a of 1.626), with close-packed rows along x, and its lowest 54 atoms are held. The slab is the vicinal (1 0 -1 8) face, whose straight steps have no kinks and lie only four or five rows apart. In RPBE the slab's moments of over 0.3 μB are all parallel. The clean slab was relaxed in each semilocal method, also from one random shake, which found nothing lower by over 0.02 eV. No other reconstruction was tried, whatever the real face does.", "method": {"RPBE": "Plane-wave PAW in the DFT code, with a cutoff of 420 eV (the middle of a smooth one), 4 × 2 k-points shifted off Γ, Gaussian smearing of 0.15 eV extrapolated to zero, and a dipole correction. Spin is collinear, with a free moment. Each site and saddle is converged to 0.03 eV/Å on DFT's own forces, and each saddle's DFT curvature along its path is negative or nearly zero, unless a doubt says otherwise. Forces had an SCF tolerance of 1e-6 eV an atom, which is looser than the default. Each energy had the default, and the program's search for lower electronic states. In a magnetic slab that search keeps the order of the slab's moments.", "r²SCAN+rVV10": "Converged in the same way at its own lattice constant (-2.1%), with a cutoff of 510 eV. Its points began at RPBE's, and it had no search of its own for other sites or paths.", "search": "The learned potential PET-OMat-S v1.0.0, corrected to this case's 83 RPBE points, proposed the structures. From 16 unlike places it found 5 sites and traced 4 paths between sites, and 2 exchanges with one surface atom, of which DFT followed the lowest if it came within about 0.6 eV of the hops. Every energy here is DFT's, but which sites a saddle joins, and the stability of each point in other directions, rest on that corrected potential.", "left_out": "The energies have no zero-point or thermal part, and no spin–orbit coupling. The cell is neutral, and the surface has no defects but those named."}, "known_errors": ["Against 5 measured barriers along steps, r²SCAN+rVV10's median error is 35% (0.27 eV), and against 10 measured Ehrlich–Schwoebel barriers it is 0.15 eV (120% of their mean size), with 0.68 eV the worst. PBEsol's are 39% and 136%, and RPBE's 30% and 98%. Always guessing the median measured value would err by 18% and 0.05 eV (44%), so both miss our marks. It was noticed afterwards that one measured descent probably counts from a trap at the step's brink. Counted so, r²SCAN+rVV10's median error falls to 0.10 eV (85%), which still misses. Real steps have kinks, at which descent can be easier. On flat faces, mostly of metals, r²SCAN+rVV10's barriers have a median error of 26% against 87 measurements, which misses our mark of 20%.", "Against 26 measured adsorption energies of metal atoms, nearly all on metals, r²SCAN+rVV10's median error is 26% (0.53 eV; always guessing the measured median gives 15%), and it binds too strongly in 21. That misses our mark of 10%.", "A harder search from other starts, begun on another potential, was made for 7 random cases of this sort (1 slower one had not ended, and may do worse). It changed none of 27 barriers by over 0.03 eV, and 1 more had a value in only one of the searches. Rearranged structures are only met by chance, and it met one over 0.1 eV below the usual search's lowest in none of those cases.", "In 4 random cases at steps, one more layer with a finer k-mesh and more vacuum changed barriers by a mean of 0.02 eV (4% of their mean size) and at most 0.05 eV, and adsorption energies by a mean of 0.01 eV (1% or less of their mean size) and at most 0.01 eV. It changed one case's Ehrlich–Schwoebel barriers by more, from +0.09 to -0.06 eV by a hop, and from -0.07 to -0.16 by exchange. Wider terraces weren't tried. "], "meanings": "An adsorption energy is from the clean slab and the free atom, and is negative where the atom binds. The terrace's hop runs along the step, between the first and second rows behind the edge's own. A barrier for descending counts from the lowest site at the brink, or from the terrace's if the brink has none. An Ehrlich–Schwoebel barrier is the descent's saddle less that of the terrace's hop. In an exchange the adatom takes the place of an atom of the edge, and pushes it out to the step's foot. Exchange on the terrace and along the foot isn't covered, though on some (100) faces it is the terrace's easier move.", "energies_eV": {"barrier for hopping on the terrace": {"RPBE": 0.092, "r²SCAN+rVV10": 0.093}, "barrier for hopping along the step's foot": {"RPBE": 0.272, "r²SCAN+rVV10": 0.201}, "barrier for descending by a hop": {"RPBE": 0.441, "r²SCAN+rVV10": 0.502}, "Ehrlich–Schwoebel barrier, by a hop": {"RPBE": 0.416, "r²SCAN+rVV10": 0.531}, "barrier for descending by exchange": {"RPBE": 0.476, "r²SCAN+rVV10": 0.388}, "Ehrlich–Schwoebel barrier, by exchange": {"RPBE": 0.451, "r²SCAN+rVV10": 0.417}, "energy at the step's foot, from the terrace": {"RPBE": -0.692, "r²SCAN+rVV10": -0.619}, "adsorption energy at the step's foot": {"RPBE": -3.062, "r²SCAN+rVV10": -3.337}}, "rates_per_second": {"about": "At 25, 100, 250 and 400 °C, for crossing one copy of that saddle from the site that its barrier counts from, by transition-state theory with no tunnelling or recrossing. Every method takes RPBE's prefactors, which treat the adatom alone, on a held slab, as a quantum harmonic oscillator. The prefactors haven't been checked against measurements, and an error of 0.1 eV in a barrier changes a rate 49-fold at 25 °C and 5.6-fold at 400 °C.", "hopping on the terrace": {"prefactor": "1.9e12, 1.9e12, 1.9e12, 1.9e12 (from vibrations of 2.0, 2.1 and 4.8 THz at the site, and 2.1 and 4.9 THz across the saddle)", "note": "The barrier is under 3 kT from 100 °C in RPBE and r²SCAN+rVV10. The motion is then no longer by separate hops, and the rate is only a scale.", "RPBE": "5.4e10, 1.1e11, 2.5e11, 4.0e11", "r²SCAN+rVV10": "5.2e10, 1.1e11, 2.5e11, 3.9e11"}, "hopping along the step's foot": {"prefactor": "3.4e12, 3.3e12, 3.3e12, 3.3e12 (from vibrations of 2.9, 3.9 and 4.7 THz at the site, and 3.2 and 5.0 THz across the saddle)", "RPBE": "8.5e7, 7.1e8, 8.0e9, 3.1e10", "r²SCAN+rVV10": "1.3e9, 6.4e9, 3.9e10, 1.0e11"}, "descending by a hop": {"prefactor": "1.7e12, 1.7e12, 1.7e12, 1.7e12 (from vibrations of 1.6, 2.3 and 4.8 THz at the site, and 2.3 and 4.6 THz across the saddle)", "RPBE": "6.0e4, 1.9e6, 9.5e7, 8.4e8", "r²SCAN+rVV10": "5.5e3, 2.8e5, 2.5e7, 2.9e8"}, "descending by exchange": {"prefactor": "1.9e12, 1.9e12, 1.9e12, 1.9e12 (assumed to be that for hopping on the terrace, so these rates may be tenfold off or more)", "RPBE": "1.7e4, 7.2e5, 5.0e7, 5.3e8", "r²SCAN+rVV10": "5.4e5, 1.1e7, 3.5e8, 2.4e9"}}, "sites_and_saddles_in_RPBE": {"terrace site": {"nearest_neighbours_A": "2 Co at 2.46, 1 Co at 2.48", "distance_beyond_the_edge's_row_A": -2.81, "height_over_the_edge's_row_A": 2.02, "most_displaced_atom_of_the_slab": "Co, by 0.05 Å", "adatom's_Bader_charge_e": 0.49, "adatom's_Hirshfeld_moment_muB_along_the_top_layer's": -4.2, "change_in_the_work_function_eV": -0.48, "atoms_around_the_adatom_A": "Cr 0.00 0.00 0.00; Co -1.29 1.12 -1.78; Co 1.29 1.11 -1.78; Co 0.00 -1.04 -2.25; Co 0.00 3.14 -1.31; Co -2.50 -1.01 -2.22; Co 2.51 -1.01 -2.22; Co 0.00 0.84 -3.86"}, "saddle on the terrace": {"energy_over_the_terrace_site_eV": 0.092, "nearest_neighbours_A": "1 Co at 2.43, 1 Co at 2.45, 1 Co at 2.70", "distance_beyond_the_edge's_row_A": -3.35, "height_over_the_edge's_row_A": 2.09, "most_displaced_atom_of_the_slab": "Co, by 0.05 Å", "adatom's_Bader_charge_e": 0.49, "adatom's_Hirshfeld_moment_muB_along_the_top_layer's": -4.31, "change_in_the_work_function_eV": -0.48, "adatom's_rough_share_of_the_motion_along_the_path": 0.97, "atoms_around_the_adatom_A": "Cr 0.00 0.00 0.00; Co 0.34 1.67 -1.73; Co -0.96 -0.49 -2.21; Co 1.56 -0.47 -2.15; Co -2.18 1.61 -1.69; Co 2.83 1.63 -1.71; Co 0.31 -2.59 -2.65; Co -0.94 3.73 -1.27; Co -3.47 -0.47 -2.19; Co -0.95 1.39 -3.80"}, "site at the brink": {"energy_over_the_terrace_site_eV": 0.067, "nearest_neighbours_A": "1 Co at 2.40, 2 Co at 2.54", "distance_beyond_the_edge's_row_A": -0.88, "height_over_the_edge's_row_A": 2.03, "most_displaced_atom_of_the_slab": "Co, by 0.05 Å", "adatom's_Bader_charge_e": 0.43, "adatom's_Hirshfeld_moment_muB_along_the_top_layer's": -4.27, "change_in_the_work_function_eV": -0.48, "atoms_around_the_adatom_A": "Cr 0.00 0.00 0.00; Co 0.00 -0.81 -2.26; Co 1.27 1.32 -1.76; Co -1.27 1.32 -1.76; Co 2.50 -0.76 -2.19; Co -2.51 -0.76 -2.19; Co 0.00 1.11 -3.82; Co 1.26 -2.88 -2.69; Co -1.26 -2.88 -2.69"}, "saddle of the descent by a hop": {"energy_over_the_terrace_site_eV": 0.507, "nearest_neighbours_A": "2 Co at 2.41", "distance_beyond_the_edge's_row_A": 0.96, "height_over_the_edge's_row_A": 1.81, "most_displaced_atom_of_the_slab": "Co, by 0.03 Å", "adatom's_Bader_charge_e": 0.4, "adatom's_Hirshfeld_moment_muB_along_the_top_layer's": -4.47, "change_in_the_work_function_eV": -0.49, "adatom's_rough_share_of_the_motion_along_the_path": 0.97, "atoms_around_the_adatom_A": "Cr 0.00 0.00 0.00; Co -1.27 -0.54 -1.98; Co 1.27 -0.54 -1.98; Co 0.00 -2.61 -2.40; Co 1.26 1.39 -3.46; Co -1.26 1.39 -3.46; Co 0.00 -0.74 -4.04"}, "saddle of the descent by exchange": {"energy_over_the_terrace_site_eV": 0.543, "nearest_neighbours_A": "1 Co at 2.34, 1 Co at 2.43, 1 Co at 2.47, 1 Co at 2.76", "distance_beyond_the_edge's_row_A": -0.62, "height_over_the_edge's_row_A": 1.42, "most_displaced_atom_of_the_slab": "Co, by 1.20 Å, with its neighbours 1 Co at 2.19, 1 Co at 2.34, 1 Cr at 2.34, 1 Co at 2.54, 1 Co at 2.62 Å", "adatom's_Bader_charge_e": 0.45, "adatom's_Hirshfeld_moment_muB_along_the_top_layer's": -3.87, "change_in_the_work_function_eV": -0.21, "adatom's_rough_share_of_the_motion_along_the_path": 0.26, "atoms_around_the_adatom_A": "Cr 0.00 0.00 0.00; Co -0.63 1.96 -1.11; Co 1.20 -1.26 -1.69; Co -1.34 -1.22 -1.67; Co 2.35 0.85 -1.19; Co -2.67 0.82 -1.18; Co 1.15 0.71 -3.21; Co -1.31 0.71 -3.21; Co -0.07 -3.30 -2.18; Co -0.07 -1.42 -3.78; Co 0.03 2.93 -2.97"}, "site at the step's foot": {"energy_over_the_terrace_site_eV": -0.692, "nearest_neighbours_A": "2 Co at 2.50, 1 Co at 2.52, 2 Co at 2.58", "distance_beyond_the_edge's_row_A": 2.27, "height_over_the_edge's_row_A": 0.09, "most_displaced_atom_of_the_slab": "Co, by 0.04 Å", "adatom's_Bader_charge_e": 0.53, "adatom's_Hirshfeld_moment_muB_along_the_top_layer's": -3.86, "change_in_the_work_function_eV": -0.19, "atoms_around_the_adatom_A": "Cr 0.00 0.00 0.00; Co -1.29 -0.28 -2.12; Co 1.29 -0.28 -2.12; Co 0.00 1.86 -1.70; Co -1.25 -2.17 -0.59; Co 1.26 -2.17 -0.59; Co -2.51 1.83 -1.68; Co 2.51 1.83 -1.68; Co 0.00 -2.41 -2.64; Co 0.00 0.86 -3.93"}, "saddle along the step's foot": {"energy_over_the_terrace_site_eV": -0.42, "nearest_neighbours_A": "1 Co at 2.38, 1 Co at 2.51, 1 Co at 2.67, 1 Co at 2.68", "distance_beyond_the_edge's_row_A": 2.53, "height_over_the_edge's_row_A": 0.12, "most_displaced_atom_of_the_slab": "Co, by 0.13 Å", "adatom's_Bader_charge_e": 0.53, "adatom's_Hirshfeld_moment_muB_along_the_top_layer's": -4.08, "change_in_the_work_function_eV": -0.22, "adatom's_rough_share_of_the_motion_along_the_path": 0.92, "atoms_around_the_adatom_A": "Cr 0.00 0.00 0.00; Co 0.01 -0.53 -2.32; Co 0.01 -2.40 -0.72; Co -1.24 1.59 -1.76; Co 1.26 1.58 -1.75; Co -2.49 -0.51 -2.16; Co 2.51 -0.51 -2.16; Co -2.49 -2.42 -0.67; Co 2.51 -2.42 -0.67; Co 0.01 3.69 -1.30; Co -1.25 -2.66 -2.75; Co 1.27 -2.66 -2.75"}}, "clean_surface": {"work_function_eV": {"RPBE": 4.43, "r²SCAN+rVV10": 4.72}, "largest_Hirshfeld_moment_of_an_atom_muB": {"RPBE": 1.9, "r²SCAN+rVV10": 2.0}}, "free_atom": {"moment_muB": {"RPBE": 6.0, "r²SCAN+rVV10": 6.0}}, "run_times": ["r²SCAN+rVV10 relaxation of a bulk metal in the DFT code (2 atoms): 14 s on 8 vCPUs (AMD EPYC).", "r²SCAN+rVV10 relaxation of a clean slab (108 atoms): 966 s on 16 vCPUs (AMD EPYC).", "RPBE relaxation of a bulk metal in the DFT code (2 atoms): 13 s on 8 vCPUs (AMD EPYC).", "RPBE relaxation of a clean slab, 2 runs (108 atoms): 85 to 356 s each on 16 vCPUs (AMD EPYC).", "search for sites and paths on the learned potential PET-OMat-S v1.0.0 (109 atoms): 300 s on 8 vCPUs (AMD EPYC).", "RPBE single points that steer the search in the DFT code, 6 runs (109 atoms): 352 to 983 s each on 16 vCPUs (AMD EPYC, Intel Xeon).", "search for sites and paths on the learned potential PET-OMat-S v1.0.0, corrected to the DFT points so far, 6 runs (109 atoms): 175 to 585 s each on 8 vCPUs (AMD EPYC, Intel Xeon).", "RPBE points that settle a minimum, and its search for lower states, in the DFT code, 4 runs (109 atoms): 524 to 1,972 s each on 16 vCPUs (AMD EPYC, Intel Xeon).", "RPBE points that settle a saddle, and its search for lower states, in the DFT code, 6 runs (109 atoms): 970 to 5,382 s each on 16 vCPUs (AMD EPYC, Intel Xeon).", "RPBE single point of a clean slab, with the search for lower states, in the DFT code (108 atoms): 339 s on 16 vCPUs (AMD EPYC).", "RPBE states of a free atom in the DFT code (1 atoms): 10 s on 8 vCPUs (AMD EPYC).", "RPBE single points for the adatom's vibrations in the DFT code, 6 runs (109 atoms): 542 to 1,538 s each on 16 vCPUs (AMD EPYC, AMD EPYC 9755, Intel Xeon).", "r²SCAN+rVV10 single point of a clean slab, with the search for lower states, in the DFT code (108 atoms): 1,022 s on 16 vCPUs (AMD EPYC).", "r²SCAN+rVV10 states of a free atom in the DFT code (1 atoms): 31 s on 8 vCPUs (AMD EPYC).", "r²SCAN+rVV10 points that settle a minimum, and its search for lower states, in the DFT code, 3 runs (109 atoms): 884 to 1,455 s each on 32 vCPUs (AMD EPYC, Intel Xeon).", "r²SCAN+rVV10 points that settle a saddle, and its search for lower states, in the DFT code, 4 runs (109 atoms): 1,314 to 6,872 s each on 32 vCPUs (AMD EPYC, Intel Xeon)."]}